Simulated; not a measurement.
{"material": "amorphous SiO₂/largely crystalline HfO₂ with an oxide layer of Sr, at 10.9×10¹⁴ cations/cm²", "family": "thinner and thicker dipole layers between amorphous silica and largely crystalline hafnia", "design": {"dopant": "Sr", "codopant": null, "share": 50, "cations": 12}, "added_cations_1e14_per_cm2": {"Sr": 10.88}, "method": "Learned potentials made this structure. NEP89 quenched the two films, and PET-MAD relaxed them, and then, with every mass set to 25 u, melted the middle of the stack at 5000 K, held it at 3200 K for 4.5 ps, cooled it to 1400 K in 9 ps and then to 100 K, and relaxed it. r²SCAN at 500 eV (PAW, Γ point, dipole correction) then relaxed it for up to 12 steps, towards 0.12 eV/Å. Atoms tagged 0 stayed where the potentials put them, and those tagged 2 moved as one body. The undoped stacks' and crystalline oxides' values were calculated beforehand in the DFT code, with the same PAW files. A threshold shift is the vacuum step of a blank, which is the same stack with a layer of HfO₂, less this stack's. The blank's layer has as many cations as this one. What HSE06 adds to the blank is taken from a blank with eight. No cell was tested for whether bonds still join the silica to the hafnia.", "check_against_measurements": "At this dose the method failed its check. With La, Al and Y, mean shifts from the blank were 0.37 V off, where predicting no shift gives 0.29, though the three came out in the measured order. From the stack with no layer, which wasn't the check's zero, they were 0.20 V off. The measured values were interpolated or scaled from other doses, and the other elements and quantities are unchecked at this one. Measured with Sr alone, in other stacks: the most negative of five caps of unknown dose (Kirsch et al., Applied Physics Letters, 2008), whose shifts were 0.25 to 0.6 V in size (Sivasubramani et al., VLSI Symposium 2007).", "limits": "There is no silicon channel, gate metal or fixed charge, and the layer was put at the interface by hand. The potentials have no explicit long-range electrostatics. PET-MAD's energies favour large dipoles more than r²SCAN's do, so it probably exaggerates differences between layers. The slab's free faces can set its gap. The melt's height is fixed by an assumed volume for each oxide, which the added thickness mostly repeats.", "note": "This is one small glass. Its step scatters from glass to glass by 0.6 to 1.2 V, depending on the layer, so only the mean of many is a prediction. A state's shares are as the DFT code divides it among the atoms, and another division would give other shares.", "zero_of_the_shifts": "The blank only adds HfO₂ to HfO₂, which should shift nothing, yet its vacuum step lies 0.41 ± 0.05 V from that of the stack with no layer, for an unknown cause. So the zero of these shifts is unsure by about that much, and those from the blank were mostly more negative than the measured ones.", "threshold_shift_of_all_cells_V": {"mean": -1.608, "standard_error": 0.092, "cells": 128, "mean_from_the_stack_with_no_layer": -1.198}, "r2SCAN": {"vacuum_step_hafnia_less_silica_eV": -1.066, "slab_gap_eV": 3.542, "highest_filled_state_shares": {"O": 0.91, "Si": 0.0, "Hf": 0.0, "Sr": 0.08}, "lowest_empty_state_shares": {"O": 0.4, "Si": 0.0, "Hf": 0.6, "Sr": 0.0}, "threshold_shift_V": -0.077, "largest_force_left_eV_per_angstrom": 0.119, "dopants": {"Sr": {"effective_coordination_number": 5.49, "oxygen_bond_angstrom": 2.529, "share_of_its_oxygens_on_Si": 0.58, "share_of_its_oxygens_on_Hf": 0.47}}, "Si_O_Si_bridges": 40, "oxygens_on_one_Si": 16, "O_O_bonds": 0}, "structure_from_the_learned_potentials": {"cell_angstrom": [10.5, 10.5, 31.0], "elements": "O O O O O O Si O Si Si Si O O O O O Si Si Si O O O O O O Si Si Si O O O Si O O O O Si O O O O Si O O O O Si Si O O Si Si O O Si O O O O O Si Si Si Si O O O Si O O O Si O O Hf O O Hf O Hf O O O Hf O Hf O O O O Hf O Hf Hf Hf Hf O O O O O O Hf O O O Hf O Hf O O O O Hf O O Hf Hf O O O Hf O O Hf O Hf O O O Hf Hf O O O Hf Hf O O O O Hf O O Sr Sr Sr Sr Sr O Sr Sr O O O Sr O O Sr Sr O Sr O Sr O O O O", "tags": "101110011011010001010010011000100001011110010000100011110011111001010101211122122221221112212111211211222111121122221212211221122111221221112221111111111111111111111111", "positions_angstrom": [[7.991, 2.658, 10.137], [5.072, 6.774, 6.793], [4.653, 3.879, 10.784], [7.628, 4.876, 11.588], [2.721, 8.425, 11.046], [7.881, 7.636, 6.456], [1.552, 8.604, 6.798], [5.254, 8.987, 10.555], [4.214, 5.236, 10.1], [4.148, 9.952, 6.631], [4.398, 8.94, 14.172], [9.002, 5.4, 17.044], [2.979, 3.093, 6.7], [8.06, 2.095, 13.67], [3.766, 5.393, 8.523], [9.77, 1.144, 8.888], [4.413, 2.364, 6.932], [3.918, 9.463, 11.281], [8.202, 1.289, 9.291], [3.056, 5.771, 11.158], [1.189, 4.68, 8.282], [5.832, 3.13, 6.624], [1.323, 6.894, 12.792], [2.469, 7.542, 7.663], [9.342, 5.638, 5.734], [2.027, 6.994, 11.371], [9.566, 2.299, 13.077], [9.357, 4.074, 6.181], [6.7, 7.83, 8.647], [0.802, 9.751, 7.662], [5.368, 6.36, 10.32], [0.252, 5.694, 9.143], [4.373, 0.968, 6.083], [9.897, 6.681, 8.142], [2.63, 5.498, 6.2], [7.325, 7.667, 11.383], [3.447, 0.871, 9.085], [9.734, 3.546, 12.076], [0.323, 9.927, 10.291], [5.12, 7.633, 13.603], [0.885, 6.722, 10.212], [7.42, 2.819, 6.903], [1.883, 1.278, 8.901], [9.426, 9.048, 12.423], [0.444, 3.66, 6.093], [4.423, 2.023, 8.52], [1.805, 4.212, 6.825], [0.62, 0.262, 8.901], [4.015, 9.906, 12.838], [3.784, 10.035, 8.223], [9.432, 7.019, 6.602], [6.34, 7.835, 7.07], [1.318, 0.457, 15.035], [9.678, 4.829, 9.966], [6.252, 7.726, 10.233], [0.051, 2.622, 14.354], [8.34, 2.939, 5.495], [7.462, 1.465, 7.837], [9.971, 1.017, 12.211], [3.651, 0.477, 10.64], [1.623, 2.007, 14.773], [7.136, 2.99, 14.75], [8.544, 5.746, 15.513], [3.541, 6.37, 7.248], [8.438, 3.956, 7.579], [8.162, 0.069, 10.414], [2.795, 9.296, 5.925], [8.656, 3.938, 10.877], [5.598, 9.187, 6.506], [7.943, 4.427, 14.759], [0.24, 7.899, 6.059], [9.56, 10.199, 11.331], [7.726, 3.173, 23.486], [0.811, 2.732, 20.27], [2.602, 6.713, 21.368], [8.629, 6.62, 19.44], [7.725, 10.174, 23.487], [3.887, 1.419, 23.984], [0.484, 0.127, 21.08], [1.222, 6.668, 25.079], [7.769, 1.421, 25.444], [10.254, 6.67, 23.685], [10.253, 3.17, 23.687], [7.742, 3.319, 21.306], [2.516, 4.919, 25.455], [1.222, 3.168, 25.079], [1.464, 8.156, 20.676], [4.061, 6.636, 19.915], [8.543, 1.412, 21.781], [7.769, 4.92, 25.442], [6.476, 3.168, 25.073], [3.764, 8.482, 21.853], [9.139, 4.919, 23.971], [2.276, 3.389, 21.336], [4.99, 4.762, 20.096], [7.584, 9.933, 21.305], [0.076, 1.418, 25.5], [9.006, 4.907, 21.836], [5.839, 10.439, 20.322], [5.329, 1.418, 25.505], [5.847, 5.082, 18.278], [4.607, 1.426, 17.944], [1.222, 10.168, 25.08], [0.075, 4.92, 25.501], [2.475, 6.672, 23.498], [4.022, 8.623, 17.873], [7.247, 6.437, 17.896], [8.687, 9.727, 15.752], [4.548, 1.455, 19.889], [10.252, 10.168, 23.688], [8.499, 10.267, 19.622], [3.517, 3.367, 19.7], [5.0, 10.168, 23.692], [6.476, 6.667, 25.073], [2.516, 1.422, 25.456], [5.329, 8.417, 25.504], [2.956, 7.483, 16.677], [9.139, 1.419, 23.972], [8.693, 2.997, 19.605], [2.474, 3.173, 23.496], [7.726, 6.672, 23.486], [7.95, 6.705, 21.354], [6.594, 5.185, 21.159], [2.517, 8.421, 25.453], [3.888, 8.418, 23.982], [8.955, 8.439, 21.846], [4.887, 8.587, 19.742], [5.329, 4.918, 25.504], [7.768, 8.42, 25.441], [3.068, 5.609, 16.128], [2.252, 9.97, 21.395], [9.915, 1.311, 19.915], [0.075, 8.417, 25.501], [5.0, 3.168, 23.692], [6.441, 8.136, 18.434], [6.476, 10.167, 25.074], [9.14, 8.418, 23.971], [1.403, 5.213, 20.91], [5.918, 2.826, 20.568], [3.33, 1.469, 21.722], [5.0, 6.668, 23.69], [3.887, 4.918, 23.983], [2.474, 10.174, 23.497], [3.785, 4.88, 21.881], [0.327, 8.78, 14.685], [5.745, 5.504, 12.76], [1.468, 5.006, 14.386], [6.501, 10.36, 17.059], [9.488, 1.305, 16.297], [3.033, 8.569, 15.003], [4.443, 2.116, 12.416], [7.407, 8.757, 13.991], [2.539, 2.67, 13.635], [1.157, 8.036, 17.064], [9.625, 6.419, 14.528], [9.377, 6.653, 11.962], [5.409, 9.848, 15.026], [7.266, 6.742, 15.853], [4.378, 3.518, 16.572], [10.289, 4.742, 19.156], [3.33, 10.216, 19.743], [2.461, 0.272, 17.321], [7.128, 2.225, 16.151], [10.253, 8.675, 18.983], [5.657, 3.321, 14.183], [6.499, 8.112, 21.094], [0.206, 0.628, 18.247], [2.013, 2.669, 16.198]]}, "structure_after_r2SCAN": {"cell_angstrom": [10.5, 10.5, 31.0], "elements": "O O O O O O Si O Si Si Si O O O O O Si Si Si O O O O O O Si Si Si O O O Si O O O O Si O O O O Si O O O O Si Si O O Si Si O O Si O O O O O Si Si Si Si O O O Si O O O Si O O Hf O O Hf O Hf O O O Hf O Hf O O O O Hf O Hf Hf Hf Hf O O O O O O Hf O O O Hf O Hf O O O O Hf O O Hf Hf O O O Hf O O Hf O Hf O O O Hf Hf O O O Hf Hf O O O O Hf O O Sr Sr Sr Sr Sr O Sr Sr O O O Sr O O Sr Sr O Sr O Sr O O O O", "tags": "101110011011010001010010011000100001011110010000100011110011111001010101211122122221221112212111211211222111121122221212211221122111221221112221111111111111111111111111", "positions_angstrom": [[7.978, 2.662, 10.12], [5.072, 6.774, 6.793], [4.703, 3.913, 10.762], [7.591, 4.931, 11.498], [2.774, 8.422, 10.962], [7.881, 7.636, 6.456], [1.552, 8.604, 6.798], [5.294, 9.065, 10.534], [4.221, 5.261, 10.102], [4.148, 9.952, 6.631], [4.411, 9.01, 14.122], [8.995, 5.451, 16.844], [2.979, 3.093, 6.7], [8.06, 2.056, 13.55], [3.766, 5.393, 8.523], [9.77, 1.144, 8.888], [4.413, 2.364, 6.932], [3.937, 9.486, 11.257], [8.202, 1.289, 9.291], [3.038, 5.753, 11.153], [1.189, 4.68, 8.282], [5.832, 3.13, 6.624], [1.34, 6.981, 12.747], [2.469, 7.542, 7.663], [9.342, 5.638, 5.734], [2.052, 7.018, 11.33], [9.567, 2.326, 12.982], [9.357, 4.074, 6.181], [6.7, 7.83, 8.647], [0.802, 9.751, 7.662], [5.316, 6.438, 10.334], [0.252, 5.694, 9.143], [4.373, 0.968, 6.083], [9.897, 6.681, 8.142], [2.63, 5.498, 6.2], [7.317, 7.708, 11.386], [3.447, 0.871, 9.085], [9.702, 3.598, 12.019], [0.325, 9.901, 10.269], [5.113, 7.709, 13.523], [0.899, 6.731, 10.187], [7.42, 2.819, 6.903], [1.883, 1.278, 8.901], [9.43, 9.092, 12.412], [0.444, 3.66, 6.093], [4.423, 2.023, 8.52], [1.805, 4.212, 6.825], [0.62, 0.262, 8.901], [3.984, 9.956, 12.803], [3.784, 10.035, 8.223], [9.432, 7.019, 6.602], [6.34, 7.835, 7.07], [1.327, 0.488, 14.841], [9.657, 4.842, 9.924], [6.248, 7.764, 10.232], [0.047, 2.657, 14.251], [8.34, 2.939, 5.495], [7.462, 1.465, 7.837], [10.017, 1.066, 12.106], [3.65, 0.495, 10.63], [1.629, 2.042, 14.606], [7.173, 2.98, 14.643], [8.554, 5.743, 15.313], [3.541, 6.37, 7.248], [8.438, 3.956, 7.579], [8.159, 0.066, 10.404], [2.795, 9.296, 5.925], [8.619, 3.971, 10.829], [5.598, 9.187, 6.506], [7.995, 4.403, 14.574], [0.24, 7.899, 6.059], [9.569, 10.217, 11.3], [7.681, 3.311, 23.216], [0.816, 2.854, 19.982], [2.544, 6.844, 21.095], [8.589, 6.734, 19.179], [7.68, 10.312, 23.217], [3.842, 1.557, 23.713], [0.443, 0.286, 20.919], [1.177, 6.806, 24.808], [7.724, 1.559, 25.173], [10.209, 6.808, 23.414], [10.208, 3.308, 23.416], [7.718, 3.449, 21.039], [2.471, 5.057, 25.184], [1.177, 3.306, 24.809], [1.433, 8.305, 20.396], [3.994, 6.746, 19.636], [8.517, 1.54, 21.519], [7.724, 5.059, 25.172], [6.431, 3.306, 24.803], [3.729, 8.606, 21.579], [9.094, 5.057, 23.701], [2.257, 3.51, 21.067], [4.961, 4.884, 19.85], [7.568, 10.068, 21.036], [0.031, 1.557, 25.229], [8.978, 5.043, 21.566], [5.834, 10.561, 20.036], [5.285, 1.556, 25.234], [5.816, 5.197, 18.032], [4.622, 1.52, 17.723], [1.177, 10.306, 24.809], [0.03, 5.058, 25.23], [2.431, 6.81, 23.227], [4.003, 8.74, 17.678], [7.219, 6.53, 17.638], [8.75, 9.641, 15.767], [4.532, 1.581, 19.656], [10.207, 10.306, 23.418], [8.466, 10.409, 19.341], [3.5, 3.486, 19.434], [4.955, 10.307, 23.421], [6.431, 6.806, 24.802], [2.472, 1.56, 25.186], [5.284, 8.556, 25.234], [2.982, 7.484, 16.559], [9.094, 1.557, 23.701], [8.688, 3.106, 19.363], [2.429, 3.311, 23.226], [7.682, 6.81, 23.216], [7.918, 6.835, 21.09], [6.563, 5.318, 20.901], [2.472, 8.559, 25.183], [3.844, 8.556, 23.712], [8.924, 8.572, 21.57], [4.85, 8.7, 19.537], [5.284, 5.056, 25.234], [7.723, 8.558, 25.171], [3.11, 5.643, 15.906], [2.213, 10.107, 21.134], [9.924, 1.422, 19.683], [0.03, 8.555, 25.231], [4.955, 3.306, 23.421], [6.4, 8.191, 18.202], [6.431, 10.305, 24.803], [9.095, 8.556, 23.701], [1.366, 5.332, 20.672], [5.901, 2.961, 20.308], [3.315, 1.605, 21.48], [4.956, 6.806, 23.42], [3.842, 5.056, 23.713], [2.429, 10.313, 23.227], [3.751, 5.018, 21.614], [0.39, 8.757, 14.557], [5.774, 5.554, 12.781], [1.445, 5.021, 14.259], [6.544, 10.462, 17.019], [9.536, 1.274, 16.133], [3.04, 8.638, 14.941], [4.482, 2.137, 12.362], [7.421, 8.785, 13.958], [2.512, 2.726, 13.455], [1.16, 7.925, 16.906], [9.643, 6.417, 14.349], [9.375, 6.698, 11.864], [5.43, 9.923, 14.957], [7.243, 6.719, 15.574], [4.378, 3.587, 16.412], [10.256, 4.867, 18.927], [3.307, 10.362, 19.503], [2.532, 0.322, 17.096], [7.232, 2.236, 16.045], [10.173, 8.768, 18.66], [5.68, 3.324, 14.127], [6.47, 8.244, 20.848], [0.263, 0.677, 18.064], [2.045, 2.699, 16.02]]}, "run_times": ["melt and quench of 2 cells with the learned potential PET-MAD, 64 runs (168 atoms): 3,206 to 5,577 s each on 4 vCPUs (AMD EPYC, Intel Xeon).", "r²SCAN relaxation, 128 runs (168 atoms): 98 to 1,326 s each on 16 vCPUs (AMD EPYC, Intel Xeon).", "HSE06 single point, 4 runs (168 atoms): 426 to 1,154 s each on 16 vCPUs (AMD EPYC, Intel Xeon)."]}